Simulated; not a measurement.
{"formula": "Ba2HoSbO6", "space_group": "Fm-3m", "property": "relaxed structure and formation energy", "method": {"name": "r²SCAN", "program": "our DFT code", "known_error": "On compounds of trivalent lanthanides with 4f in the core in our tests, it missed measured volumes by 1.5% and five formation enthalpies by 0.1 eV per atom on average. Its competing phases and elements may have used one too. Put on one zero, their energies agreed within 0.13 meV per atom in nine of ten, but about one magnetic run in fifty ended in another state."}, "notes": ["A learned potential took the relaxation's first steps, and DFT finished it. No distortion of lower symmetry was looked for, except any that an order of spins or orbitals brings, so the crystal may be unstable against one.", "The values with spin–orbit coupling rest on a further run, with no atom moved. All the others leave it out.", "The hull is built from a list of measured and predicted phases of these elements, in the same method. Most of those were relaxed by a learned potential and then loosely by DFT, which in a few left the potential's cell as it was.", "Our list of phases has no other structure of this formula, so none was compared.", "Ho is calculated as trivalent, with its 4f electrons held in the core, so their moment and levels are left out. Its PAW file is pslibrary's, regenerated with an added f projector that was set by agreement with VASP.", "The gap in r²SCAN is usually too narrow, but the 4f levels that are left out, above all Pr's and Tb's, can really lie inside a wide gap, and make the real one narrower still.", "Its values with spin–orbit coupling are our DFT code's without it, plus the changes that VASP finds in r²SCAN, since our DFT code can't add it with our PAW files that hold 4f electrons in the core."], "values": {"formation_energy_eV_per_atom": -2.974, "energy_above_hull_meV_per_atom": 0, "band_gap_eV": 4.63, "gap_is_direct": true, "least_direct_gap_eV": 4.63, "density_g_per_cm3": 7.33, "volume_Å3_per_atom": 14.88, "magnetic_order_without_4f_moments": "none", "formation_energy_with_spin_orbit_eV_per_atom": -2.965, "band_gap_with_spin_orbit_eV": 4.63, "least_direct_gap_with_spin_orbit_eV": 4.63, "dimensions_of_bonding": 3, "is_polar": false, "nearest_neighbours_Å": {"Sb–O": 1.99, "Ho–O": 2.21, "Ba–O": 2.98}, "neighbours": {"Ba": "12 O at 2.98 Å [BaO₁₂ cuboctahedron]", "Ho": "6 O at 2.21 Å [HoO₆ octahedron]", "Sb": "6 O at 1.99 Å [SbO₆ octahedron]", "O": "1 Sb at 1.99 Å, 1 Ho at 2.21 Å and 4 Ba at 2.98 Å"}, "shortest_distances_of_other_pairs_Å": {"Ba–Ho": 3.64, "Ba–Sb": 3.64}, "lowest_mixture_of_other_formulas": [{"formula": "Ba4Sb2O9", "space_group": "P6_3/m", "share_of_atoms": 0.375, "formation_energy_eV_per_atom": -2.485, "structure_is_by_analogy": true}, {"formula": "Ba4HoSbO8", "space_group": "Cmmm", "share_of_atoms": 0.35, "formation_energy_eV_per_atom": -2.925, "structure_is_by_analogy": true}, {"formula": "Ho3SbO7", "space_group": "Cmcm", "share_of_atoms": 0.275, "formation_energy_eV_per_atom": -3.285, "structure_is_by_analogy": true}], "energy_above_that_mixture_meV_per_atom": -115}, "structure": {"cell": {"a": 8.412}, "sites": [["Ba", "8c", 0.25, 0.25, 0.25], ["Ho", "4a", 0, 0, 0], ["Sb", "4b", 0.5, 0.5, 0.5], ["O", "24e", 0.2632, 0, 0]], "relaxed_in": "r²SCAN", "before_relaxation": {"source": "a calculated one from the Materials Project", "space_group": "Fm-3m", "cell": {"a": 8.504}, "sites": [["Ba", "8c", 0.25, 0.25, 0.25], ["Ho", "4a", 0, 0, 0], ["Sb", "4b", 0.5, 0.5, 0.5], ["O", "24e", 0.2625, 0, 0]]}}, "notes_on_the_results": {"notes": ["The formation energy is relative to bcc Ba, hcp Ho (with weak ferromagnetic 5d moments in r²SCAN; another order or stacking of that metal may lie slightly lower), rhombohedral Sb and O₂ molecules.", "The relaxed crystal is itself among the listed phases, one from the Materials Project, and the Materials Project or the COD lists a sample in its space group.", "Formation energies here have false steps from one lanthanide to the next. In our tests against measurement, and relative to La₂O₃, the sesquioxides in plain r²SCAN are bound too weakly by 0.4 eV for each Pr, 0.25 for Nd and 0.1 for Sm, and too strongly for Tb to Tm. The steps are smaller in alloys. The energy above the hull mostly cancels these steps. These calculations overstate the lanthanides' contraction. In our r²SCAN tests against measured cells, insulators' volumes were typically 2% too large with Pr or Nd and 1 to 2% too small with Dy to Tm, against 0.5% too large with Y, La or Lu.", "No moments survive from a start with parallel spins.", "The band gap is direct, at Γ.", "In VASP's r²SCAN, the gap with spin–orbit coupling is 4.61 eV, against 4.61 eV without it."]}, "run_times": {"relaxation_and_ground_state": ["The learned potential PET-OMat, first guess at the structure, which DFT may not use (10 atoms): 12 s on 4 vCPUs (AMD EPYC).", "Our DFT code, r²SCAN single point, 2 runs (10 atoms): 4 s (4×4×4 k-mesh, spin-polarised) and 5 s (7×7×7 k-mesh) on 4 vCPUs.", "Our DFT code, r²SCAN relaxation (10 atoms, 4×4×4 k-mesh, 4 steps): 7 s on 4 vCPUs (AMD EPYC).", "Our DFT code, r²SCAN single point with band energies, 2 runs (10 atoms, 4×4×4 k-mesh): 4 s (bands at 2 k-points) and 8 s (bands at 32 k-points) on 4 vCPUs (Intel Xeon)."]}}